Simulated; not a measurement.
{"formula": "Mg2NiRhP2", "space_group": "Ibam", "property": "magnetic ground state among collinear orders", "method": {"name": "r²SCAN", "program": "dft", "known_error": "On metals of V to Ni other than oxides and halides in our tests, it told rightly whether a magnet has a net moment or is an antiferromagnet in 82 of 96, made strong magnets' net moments 14% too large on average, and gave moments to 13 of 22 that have no magnetic order. Its competing phases and elements may have used any of our builds. Put on one zero, their energies agreed within 0.13 meV per atom in nine of ten, but about one magnetic run in fifty ended in another state."}, "notes": ["The moments are spins alone, and a site's is that within a sphere whose radius is about 0.4 of its atom's shortest bond.", "Plain r²SCAN's moments in the antiferromagnetic metals that we tested were about right where the measured ones are large, but 1 to 2 μB too high where those are about 2 μB or less. Plain r²SCAN also gives moments, small or large, to many metals that have no magnetic order."], "caution": "Some of these results are doubtful; see the notes after them.", "values": {"magnetic_order": "antiferromagnetic", "kind_of_order_is_decided_in_this_method": false, "net_moment_μB_per_formula_unit": 0.0, "site_moments_μB": {"Ni": [0.26, -0.26], "Rh": [0.15, -0.15]}, "list_of_orders": [{"order": "the ground state's order (spins opposed in none of the Ni–Ni pairs at 2.74 Å and all of the Ni–Rh pairs at 5.93 Å)", "energy_meV_per_magnetic_atom": -0.4}, {"order": "parallel spins (0.1 μB on Rh)", "energy_meV_per_magnetic_atom": 0}, {"order": "spins opposed in half of the Ni–Ni pairs at 2.74 Å and half of the Ni–Rh pairs at 5.93 Å (0.2 μB on Ni and 0.1 μB on Rh)", "energy_meV_per_magnetic_atom": 0.7}]}, "structure": {"cell": {"a": 5.433, "b": 11.89, "c": 5.502}, "sites": [["Mg", "8j", 0.2467, 0.3342, 0], ["Ni", "4a", 0, 0, 0.25], ["Rh", "4b", 0.5, 0, 0.25], ["P", "8j", 0.2308, 0.1164, 0]], "relaxed_in": "r²SCAN", "starting_structure": "a calculated one from the Alexandria database"}, "ground_state": {"method": "r²SCAN", "program": "dft", "energy_above_hull_meV_per_atom": 99}, "notes_on_the_results": {"notes": ["By their coarse meshes of k-points, the list's energies can be several meV off.", "The magnetic order is undecided, since the lowest states are too close to rank with confidence. One of them has a net moment of 0.3 μB per formula unit, and the values are for another. Spins are parallel out to 5.50 Å, and opposed in all of the Ni–Rh pairs at 5.95 Å and in none of the Ni–Ni pairs at 6.09 Å. The spins form alternating (010) layers, 5.9 Å apart. DFT often gives a metal weak moments that the real one lacks, so this one's may not be real.", "This is the lowest state found from ten collinear starts. The list's distances and energies, per Ni or Rh atom, are from rougher runs with fewer k-points, on the structure relaxed from parallel spins. With the two compared states relaxed and with the full k-points, this state lies 0.8 meV per Ni or Rh atom below parallel spins. The list leaves out the state without moments, which lies at +1.8."]}}